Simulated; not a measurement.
{"formula": "Ba4PtSBr2", "space_group": "P2/m", "property": "electric field gradients and quadrupole couplings", "method": {"name": "r²SCAN+rVV10", "program": "dft", "known_error": "In our tests on 74 crystals, none a known magnet or with a U, 83 quadrupole couplings lay typically 10% from the measured ones, but small ones can be far off, and in four salts with nearly degenerate d orbitals Fe's Mössbauer splittings were mostly 1.6 to 3 times too large."}, "notes": ["The gradients are for atoms at rest. Vzz is the tensor's principal value of largest size. A coupling is the size of eQVzz/h, for the isotope's tabulated quadrupole moment Q (Stone, IAEA, INDC(NDS)-0833, 2021). A site's number counts its element's sites in the structure's order.", "Spin–orbit coupling is left out, which can move the gradients at and beside Pt. In our tests it moved some heavy elements' by next to nothing, and Bi's in Bi₂Se₃ by over half.", "The gradients are those of the magnetic state, whose order, uneven filling of the orbitals or slight distortion can give a site a gradient or an asymmetry that the structure's symmetry forbids. Where it makes a site's atoms differ, the largest is given. An NQR line leaves out the hyperfine field of that order, which would split it."], "caution": "Some of these results are doubtful; see the notes after them.", "structure": {"cell": {"a": 8.07, "b": 4.475, "c": 8.29, "beta": 108.5}, "sites": [["Ba", "2m", 0.2592, 0, 0.7793], ["Ba", "2n", 0.2276, 0.5, 0.2111], ["Pt", "1a", 0, 0, 0], ["S", "1e", 0.5, 0.5, 0], ["Br", "1f", 0, 0.5, 0.5], ["Br", "1g", 0.5, 0, 0.5]], "relaxed_in": "r²SCAN+rVV10", "starting_structure": "a calculated one from the Alexandria database"}, "values": {"sites": {"Ba1": {"Vzz_1e21_V_per_m2": -2.55, "asymmetry": 0.21, "isotope": "137Ba", "quadrupole_coupling_size_MHz": 14.5, "highest_NQR_line_MHz": 7.32}, "Ba2": {"Vzz_1e21_V_per_m2": -2.63, "asymmetry": 0.47, "isotope": "137Ba", "quadrupole_coupling_size_MHz": 15.0, "highest_NQR_line_MHz": 7.76}, "Pt": {"Vzz_1e21_V_per_m2": null}, "S": {"Vzz_1e21_V_per_m2": 1.19, "asymmetry": 0.27, "isotope": "33S", "quadrupole_coupling_size_MHz": 2.0, "highest_NQR_line_MHz": 1.01}, "Br1": {"Vzz_1e21_V_per_m2": 2.48, "asymmetry": 0.67, "Vzz_axis": "at 48° to its shortest bond (to Ba)", "isotope": "79Br", "quadrupole_coupling_size_MHz": 18.5, "highest_NQR_line_MHz": 9.92}, "Br2": {"Vzz_1e21_V_per_m2": 1.69, "asymmetry": 0.95, "Vzz_axis": "towards a neighbouring Ba", "isotope": "79Br", "quadrupole_coupling_size_MHz": 12.6, "highest_NQR_line_MHz": 7.19}}}, "ground_state": {"method": "r²SCAN+rVV10", "program": "dft", "energy_above_hull_meV_per_atom": 31, "magnetic_order": "ferromagnetic", "kind_of_order_is_decided_in_this_method": false}, "notes_on_the_results": {"notes": ["In 10²¹ V/m², Vzz comes out as −20.1 (asymmetry 0.63) at Pt. That isn't given as a value, since it's what is left of large parts that cancel, on which our codes have disagreed.", "By Löwdin's projections, Br1's p orbital along the axis of Vzz holds 1.79 electrons, and the two across it 1.80 each on average; Br2's p orbital along the axis of Vzz holds 1.80 electrons, and the two across it 1.81 each on average. These counts move charge from anions to cations, so they compare only between sites with like neighbours, and to about 0.03 electron. In our tests an imbalance of under 0.2 electron followed the gradient poorly.", "At Ba1, Ba2 and S, a coarser mesh of k-points may change the gradient by up to a quarter, or by 0.04 × 10²¹ V/m² where it is small.", "Where the asymmetry is near 1, Vzz's sign and axis say little.", "The remaining notes are on the crystal's structure and ground state.", "The magnetic order is undecided, since the lowest states are too close to rank with confidence. DFT often gives a metal weak moments that the real one lacks, so this one's may not be real."]}, "run_times": {"this_property": ["r²SCAN+rVV10 single point with electric field gradients, 2 runs (8 atoms, spin-polarised): 2.3 min (686 k-points) and 4.4 min (1,400 k-points) on 16 vCPUs (Intel Xeon).", "r²SCAN+rVV10 single point (8 atoms, 324 k-points, spin-polarised): 95 s on 16 vCPUs (Intel Xeon).", "Together these used 2.2 vCPU-hours."]}}